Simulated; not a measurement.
{"material": "amorphous Ge₃₄Si₃₁Se₃₅", "family": "infrared chalcogenide glasses", "design": {"base": "Se", "second": "Ge", "second_percent": 34, "third": "Si", "third_percent": 31, "fourth": null, "fourth_percent": 0}, "nominal_atomic_percent": {"Ge": 34.0, "Se": 35.0, "Si": 31.0}, "method": "One cell of this glass, which learned potentials quenched from the melt and DFT then relaxed. One cell's values scatter about the glass's. The melts were cooled under a load, which was chosen to bring six trial glasses near their measured densities. So fast a quench leaves more disorder than a real glass has, and the composition may really crystallise or unmix. The cells were relaxed in r²SCAN+rVV10 at one k-point, without spin, first by VASP and then more tightly by our DFT code, which moved this cell's atoms by up to 0.10 Å. The density, the neighbours, the spectrum and HSE06's levels are our DFT code's, of the cells as it left them. The moduli, the formation energy and any dielectric constant are VASP's, of the cells as VASP had left them. A cell counts as relaxed if no force is over 0.15 eV/Å. A learned potential proposes how the ions follow a strain or a field, and directions in which it slides are pinned. That can leave one cell's modulus a fifth too high. The moduli are Voigt's averages, an upper bound. Neighbours are counted within 0.4 Å of the sum of their covalent radii but not across four-membered rings, and their means are over the atoms. The mean bond length averages each kind of bond's median. The formation energy is from the elements' crystals and molecules, whose runs had their own cutoff and k-meshes, with no correction. The electrons' responses are plain r²SCAN's. The spectrum is our DFT code's, of independent electrons on a 2×2×2 mesh, with the empty bands raised by HSE06's shift. Tauc's line is fitted where α is 100,000 to 400,000 per cm. The index is at 1550 nm, from that spectrum alone. The index leaves out the defects' absorption, below the Tauc gap or under 0.25 eV in r²SCAN. From that cut up to the foot of the range of Tauc's fit, or to 0.2 eV above the cut if that is higher, ε₂ is capped by a curve of Tauc's form, (1 − cut/E)², which is scaled to meet the spectrum there, so that ε₂ falls to zero with no step. That shape is a choice. The cut, and the share of ε₂ that the cap keeps, are the whole glass's. A nearly gapless cell's index can be a fifth from the others'. In plain r²SCAN this cell's gap is 0.64 eV at Γ, but 0.55 eV on the spectrum's mesh, so a gap at Γ overstates its band gap.", "check_against_measurements": {"summary": "Against measurements on chalcogenide films and glasses, this method's mean error, and its root-mean-square error in a change, were: density 3% low and 4% (32 cases, and 1 with no value); Young's modulus 14% low and 20% (32 cases); index 7% high and 11% (18 cases); dielectric constant κ 4% high and 24% (8 cases, and 2 with no value); Tauc gap 22% low and 29% (27 cases). Over amorphous materials of all sorts, they were 1% high and 2% for 50 bond lengths, and 1% high and 13% for 53 coordination numbers. Between like materials the Tauc gap did no better than predicting no change. There were too few cases to judge dielectric constant κ. No formation energy or thermal conductivity was compared. The check didn't have the cap on the spectrum, or our DFT code's relaxation, spectra and levels, so the errors with those are untested.", "properties": {"density": {"bar": "met", "least_change_taken_as_resolved": "10%"}, "Young's modulus": {"bar": "missed, with an error in a change of 20%, against a bar of 13% and 44% for predicting no change", "least_change_taken_as_resolved": "22%"}, "refractive index": {"bar": "missed, with an error in a change of 11%, against a bar of 3.5% and 22% for predicting no change", "least_change_taken_as_resolved": "13%"}, "mean bond length": {"bar": "missed, with an error in a change of 2.7% among films, against a bar of 2% and 22% for predicting no change", "least_change_taken_as_resolved": "4%"}, "mean coordination number": {"bar": "missed, with an error in a change of 13% (15% among films), against a bar of 10% and 69% for predicting no change", "least_change_taken_as_resolved": "17%"}}, "failed": {"Tauc gap, between like materials": "an error in a change of 29%, against a bar of 9% and 24% for predicting no change"}}, "atoms_in_the_cell": {"Ge": 34, "Se": 35, "Si": 31}, "density_g_per_cm3": 4.041, "youngs_modulus_gpa": null, "mean_coordination": 3.32, "mean_bond_length_angstrom": 2.396, "formation_energy_ev_per_atom": -0.073, "static_dielectric_constant": 14.258, "refractive_index": 3.251, "tauc_gap_ev": 1.137, "bulk_modulus_gpa": null, "shear_modulus_gpa": null, "electronic_dielectric_constant": 10.042, "hse06_gap_between_levels_at_gamma_ev": 0.946, "failures": [], "structure_from_the_learned_potential": {"cubic_cell_side_angstrom": 13.537, "positions_angstrom": {"Ge": [[12.195, 5.788, 6.88], [0.43, 1.875, 8.9], [7.043, 11.516, 0.027], [0.277, 1.202, 11.359], [2.506, 11.399, 12.898], [7.273, 0.705, 3.788], [6.733, 3.967, 5.779], [1.436, 10.045, 8.655], [3.17, 4.436, 7.526], [10.658, 11.667, 11.981], [13.115, 13.419, 7.716], [3.397, 9.333, 11.925], [6.862, 2.026, 7.342], [11.611, 8.21, 9.913], [10.516, 5.37, 5.021], [4.752, 12.564, 12.866], [3.425, 1.121, 3.807], [2.737, 2.0, 7.971], [8.256, 4.72, 9.832], [0.058, 13.133, 4.004], [7.416, 3.15, 3.601], [2.104, 11.221, 1.811], [5.611, 3.475, 1.904], [7.074, 13.428, 6.095], [13.181, 11.567, 9.27], [9.748, 3.759, 3.276], [11.034, 10.542, 9.698], [5.14, 8.09, 13.438], [0.902, 12.336, 11.248], [12.66, 3.484, 7.525], [4.36, 4.572, 5.38], [1.704, 0.181, 2.308], [8.318, 2.071, 9.469], [0.436, 7.928, 9.344]], "Se": [[11.686, 1.313, 12.479], [10.922, 7.242, 3.57], [5.288, 1.344, 0.683], [11.293, 7.564, 12.183], [7.465, 10.218, 8.488], [10.556, 9.029, 6.483], [5.297, 4.899, 0.028], [6.031, 9.918, 1.64], [2.021, 2.311, 12.571], [9.362, 13.22, 9.734], [8.652, 3.447, 13.195], [8.502, 6.631, 8.131], [1.896, 5.773, 12.314], [8.889, 13.05, 0.555], [12.235, 11.26, 3.426], [8.589, 6.671, 1.11], [10.376, 2.594, 7.416], [10.713, 4.669, 10.251], [7.408, 6.55, 11.215], [12.042, 4.733, 0.53], [1.703, 4.25, 2.254], [0.097, 2.928, 5.339], [2.682, 13.236, 9.617], [0.097, 7.762, 1.494], [3.599, 7.633, 1.795], [12.775, 10.805, 13.228], [0.49, 8.893, 5.368], [8.816, 10.229, 3.233], [4.935, 4.564, 9.19], [3.856, 6.892, 5.045], [4.321, 7.828, 8.67], [7.337, 7.579, 4.912], [6.004, 1.543, 10.774], [8.412, 10.19, 11.967], [4.089, 10.473, 5.593]], "Si": [[9.404, 12.514, 6.26], [2.924, 6.79, 7.122], [10.126, 11.888, 4.064], [1.467, 7.916, 11.551], [9.618, 10.713, 7.753], [0.638, 7.27, 7.028], [10.762, 6.344, 8.743], [9.836, 4.761, 1.153], [4.483, 11.941, 8.977], [1.853, 10.481, 6.337], [1.049, 2.181, 1.09], [3.699, 3.466, 3.342], [12.252, 2.466, 0.846], [7.808, 11.662, 10.239], [1.89, 6.472, 0.928], [3.6, 9.836, 9.591], [1.159, 12.695, 6.05], [4.818, 12.432, 6.656], [3.097, 0.463, 6.105], [11.087, 0.584, 6.567], [10.909, 1.804, 2.722], [5.28, 0.15, 2.645], [7.458, 5.396, 13.133], [9.379, 8.532, 4.595], [12.16, 1.319, 4.618], [4.49, 11.665, 1.713], [8.285, 5.787, 5.969], [9.308, 0.067, 2.725], [13.171, 8.58, 12.911], [5.802, 12.756, 10.697], [4.989, 2.331, 8.811]]}}, "structure_relaxed_by_dft": {"cubic_cell_side_angstrom": 13.587, "positions_angstrom": {"Ge": [[12.243, 5.778, 6.903], [0.45, 1.855, 8.947], [7.076, 11.401, 13.531], [0.281, 1.19, 11.43], [2.553, 11.407, 12.866], [7.326, 0.697, 3.836], [6.751, 3.964, 5.792], [1.456, 10.084, 8.686], [3.237, 4.464, 7.535], [10.768, 11.789, 11.885], [13.179, 13.451, 7.736], [3.376, 9.317, 11.932], [6.967, 2.066, 7.4], [11.662, 8.235, 9.936], [10.533, 5.355, 5.06], [4.808, 12.477, 12.895], [3.413, 1.138, 3.865], [2.756, 2.044, 8.023], [8.242, 4.779, 9.853], [0.056, 13.146, 4.005], [7.437, 3.137, 3.616], [2.109, 11.3, 1.75], [5.622, 3.46, 1.904], [7.127, 13.501, 6.162], [13.253, 11.589, 9.297], [9.764, 3.762, 3.296], [11.096, 10.564, 9.681], [5.164, 8.144, 13.44], [0.84, 12.333, 11.327], [12.707, 3.456, 7.559], [4.384, 4.613, 5.38], [1.709, 0.189, 2.323], [8.403, 2.111, 9.584], [0.429, 7.959, 9.384]], "Se": [[11.72, 1.464, 12.499], [10.965, 7.235, 3.61], [5.341, 1.326, 0.779], [11.324, 7.59, 12.215], [7.443, 10.316, 8.495], [10.565, 9.057, 6.522], [5.315, 4.835, 13.568], [5.988, 9.957, 1.664], [2.029, 2.299, 12.65], [9.389, 13.303, 9.666], [8.699, 3.481, 13.276], [8.54, 6.683, 8.153], [1.861, 5.781, 12.365], [8.863, 13.008, 0.529], [12.263, 11.262, 3.444], [8.574, 6.703, 1.117], [10.426, 2.584, 7.427], [10.719, 4.701, 10.272], [7.374, 6.592, 11.264], [12.085, 4.81, 0.67], [1.717, 4.259, 2.298], [0.065, 2.882, 5.352], [2.719, 13.353, 9.842], [0.184, 7.919, 1.469], [3.676, 7.599, 1.793], [12.737, 10.85, 13.249], [0.471, 8.93, 5.416], [8.826, 10.255, 3.264], [4.981, 4.597, 9.205], [3.794, 6.917, 5.048], [4.367, 7.877, 8.668], [7.379, 7.547, 4.905], [6.072, 1.602, 10.836], [8.611, 10.245, 11.907], [4.122, 10.567, 5.622]], "Si": [[9.433, 12.543, 6.265], [2.915, 6.822, 7.157], [10.165, 11.927, 4.059], [1.457, 7.919, 11.557], [9.626, 10.752, 7.773], [0.63, 7.311, 7.089], [10.808, 6.367, 8.762], [9.852, 4.816, 1.197], [4.466, 12.039, 9.074], [1.874, 10.515, 6.371], [1.043, 2.21, 1.122], [3.713, 3.472, 3.361], [12.293, 2.523, 0.863], [7.856, 11.744, 10.262], [1.915, 6.523, 0.92], [3.628, 9.875, 9.617], [1.163, 12.733, 6.074], [4.833, 12.525, 6.731], [3.088, 0.482, 6.172], [11.135, 0.548, 6.577], [10.92, 1.786, 2.716], [5.303, 0.154, 2.755], [7.467, 5.413, 13.172], [9.408, 8.548, 4.614], [12.184, 1.269, 4.614], [4.503, 11.778, 1.756], [8.316, 5.78, 6.005], [9.31, 0.027, 2.685], [13.209, 8.62, 12.909], [5.855, 12.883, 10.761], [5.051, 2.351, 8.835]]}}, "structure_as_vasp_had_left_it": {"cubic_cell_side_angstrom": 13.594, "positions_angstrom": {"Ge": [[12.248, 5.783, 6.904], [0.45, 1.859, 8.954], [7.112, 11.472, 13.547], [0.277, 1.203, 11.437], [2.517, 11.448, 12.878], [7.338, 0.681, 3.827], [6.754, 3.96, 5.786], [1.452, 10.092, 8.691], [3.24, 4.458, 7.532], [10.767, 11.802, 11.882], [13.184, 13.462, 7.738], [3.383, 9.361, 11.941], [6.975, 2.058, 7.399], [11.665, 8.234, 9.943], [10.536, 5.366, 5.059], [4.759, 12.528, 12.916], [3.424, 1.117, 3.861], [2.758, 2.037, 8.027], [8.239, 4.776, 9.859], [0.056, 13.152, 4.008], [7.444, 3.127, 3.606], [2.1, 11.282, 1.759], [5.628, 3.444, 1.891], [7.133, 13.499, 6.159], [13.248, 11.595, 9.295], [9.772, 3.77, 3.294], [11.093, 10.564, 9.684], [5.163, 8.15, 13.433], [0.804, 12.345, 11.337], [12.716, 3.461, 7.567], [4.385, 4.607, 5.371], [1.709, 0.178, 2.321], [8.41, 2.107, 9.592], [0.431, 7.962, 9.396]], "Se": [[11.722, 1.489, 12.504], [10.962, 7.252, 3.608], [5.371, 1.279, 0.765], [11.33, 7.594, 12.228], [7.437, 10.32, 8.493], [10.562, 9.059, 6.528], [5.317, 4.835, 13.578], [6.011, 9.943, 1.637], [2.033, 2.306, 12.656], [9.386, 13.302, 9.668], [8.706, 3.489, 13.276], [8.539, 6.684, 8.154], [1.881, 5.811, 12.377], [8.97, 13.008, 0.544], [12.272, 11.257, 3.459], [8.578, 6.71, 1.115], [10.432, 2.587, 7.437], [10.724, 4.701, 10.277], [7.369, 6.595, 11.267], [12.098, 4.82, 0.677], [1.728, 4.248, 2.299], [0.076, 2.884, 5.361], [2.714, 13.353, 9.85], [0.178, 7.938, 1.474], [3.674, 7.632, 1.8], [12.721, 10.862, 13.265], [0.467, 8.932, 5.422], [8.821, 10.277, 3.279], [4.993, 4.588, 9.202], [3.793, 6.916, 5.048], [4.357, 7.87, 8.688], [7.375, 7.554, 4.907], [6.069, 1.587, 10.844], [8.608, 10.254, 11.909], [4.12, 10.563, 5.631]], "Si": [[9.443, 12.548, 6.275], [2.916, 6.821, 7.16], [10.181, 11.935, 4.074], [1.461, 7.947, 11.573], [9.622, 10.754, 7.776], [0.633, 7.313, 7.095], [10.807, 6.365, 8.765], [9.861, 4.824, 1.191], [4.462, 12.047, 9.072], [1.87, 10.519, 6.373], [1.049, 2.211, 1.124], [3.717, 3.454, 3.351], [12.307, 2.531, 0.866], [7.851, 11.742, 10.266], [1.918, 6.552, 0.925], [3.63, 9.885, 9.614], [1.165, 12.738, 6.078], [4.834, 12.526, 6.733], [3.091, 0.473, 6.174], [11.138, 0.554, 6.578], [10.946, 1.8, 2.726], [5.313, 0.112, 2.749], [7.469, 5.42, 13.177], [9.403, 8.56, 4.618], [12.197, 1.279, 4.622], [4.507, 11.736, 1.76], [8.316, 5.786, 6.004], [9.353, 0.036, 2.699], [13.211, 8.636, 12.92], [5.849, 12.872, 10.768], [5.057, 2.339, 8.839]]}}, "notes_on_the_results": {"why_null": "Values of youngs_modulus_gpa, bulk_modulus_gpa and shear_modulus_gpa that aren't known to be sound are left out."}, "run_times": ["melt and quench on a learned NEP in LAMMPS, and an anneal on PET-MAD-S 1.6, 6 runs (100 atoms): 1,178 to 2,562 s each on 4 vCPUs (AMD EPYC, Intel Xeon).", "r²SCAN+rVV10 relaxation in our DFT code, 6 runs (100 atoms): 52 to 296 s each on 8 vCPUs (AMD EPYC, Intel Xeon).", "r²SCAN optical spectrum and HSE06 levels in our DFT code, 6 runs (100 atoms): 85 to 244 s each on 16 vCPUs (AMD EPYC)."]}